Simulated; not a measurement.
{"step": "Al(CH3)Cl* → AlCl* + CH3*", "face": "Al₃Ti(110)", "about": "Part of a network of reactions for the thermal atomic layer deposition of Al3Ti on itself. The slab was cut from the crystal at rev-vdW-DF2's lattice (a = 3.833, c = 8.610 Å), and is 8.1 Å thick, with its lowest 57% of atoms held and Al outermost. In rev-vdW-DF2 it had the lowest surface energy of 23 endings of 9 low-index faces that aren't polar, each in its smallest cell, at chemical potentials midway between those of the film's equilibria with its two neighbouring solids. In rev-vdW-DF2's tests of this slab with Cl, CO and an adatom, a finer k-mesh than the energies' moved an energy of adsorption by up to 0.03 eV (1.9%), a wider cell (where the site was the same) by 0.007 eV (0.5%), and more held layers by 0.07 eV (4.5%), where the percentages are of those energies' mean size.", "method": "Plane-wave PAW DFT in our DFT code. rev-vdW-DF2 made the structures and vibrations, from starts that learned potentials proposed, and r²SCAN+rVV10, optB88-vdW and RPBE are single points on those structures. optB88-vdW is close kin to rev-vdW-DF2, so their agreement shows little, and RPBE has no dispersion, so it binds large fragments too weakly. A star marks what is adsorbed. Each fragment is alone in its cell on a clean face, where a film that grows is crowded and rough. Energies are electronic, with no zero-point energy unless they say so. The slab is Al66Ti18, with its lowest 48 atoms held, in a cell of 1.40 nm² by 25 Å, with a dipole correction. Its k-mesh is 2×2 shifted for structures and 3×3 shifted for energies, which are extrapolated from a Gaussian smearing of 0.2 eV. Each energy had a search for lower electronic states. rev-vdW-DF2's also tested for a magnet, and the other methods have spin only where it found one. Wavenumbers are with the slab held still, so by the reduced mass the stretch of a bond to one of its atoms is too low, by up to about half where that atom is much the lighter. Reactants and products are each at their lowest found, and apart, from runs that aren't among those timed here. Atoms count as bonded within 1.22 times the sum of their covalent radii plus 0.1 Å, and hollows of different stacking aren't told apart.", "search": "The learned potential PET-MAD began 18 scans and 40 guesses with the bonds half made, and refined the lowest, which it also tried at 24 other places. Another learned potential climbed from 32 copies of the lowest tops. DFT tried 2 of the lowest paths, and a lower one may exist. Moves between sites and conformers are taken to be faster than the step. One calculator jumped between all these structures, which is the likely cause of any warning on its trajectory's energy.", "known_errors": ["Against 15 barriers of small molecules on Ru, Rh, Ir and NiAl, derived from measurements (three are those of functionals that match molecular beams, one of them RPBE), the mean absolute error was 0.41 eV (46% of the mean size) in rev-vdW-DF2, 0.50 (55%) in r²SCAN+rVV10, 0.35 (39%) in optB88-vdW and 0.16 (18%) in RPBE. On average rev-vdW-DF2 put the 7 from the gas 0.56 eV (77%) too low, the 5 splittings on the surface 0.29 eV (31%) too low and the 3 recombinations 0.28 eV (22%) too high. In rev-vdW-DF2, 29 differences between them of over 0.2 eV (0.87 on average) were 58% off, and 86% had the right sign. So rev-vdW-DF2 missed our pass mark (0.2 eV and 25%, with differences under 50% off and 85% right in sign). RPBE met it. Trends between faces are barely tested. No measured case had a halogen, a precursor or a large ligand, or was on Mo or a silicide.", "In all 26 whole reactions that were checked against tabulated enthalpies (of metal halides, carbonyls and RuO₄), all four methods put the way from the gaseous precursor to the film too far uphill, by a mean 1.6 to 1.9 eV a molecule (47% to 57% of the mean size). Their spread doesn't show this error, and how it's shared among the steps is unknown.", "A random 162 steps were searched again on PET-MAD alone, about three times as hard and from another seed. In rev-vdW-DF2 its top was over 0.1 eV lower (about 14% of a typical barrier) in 24, and that much higher in 11. Only 10 of the lower ones were converged saddles that lead to the products, and those were at most 0.5 eV lower.", "As a test of the program alone, VASP made r²SCAN+rVV10 single points on the same structures for 1099 steps of smaller fragments without spin. Its barriers differed from our DFT code's by a mean 0.004 eV (0.6% of their mean size), and by at most 0.03."], "outcome": "The top is a saddle that was converged on DFT's forces, with a negative curvature along its mode. DFT relaxations from its two sides gave the structures before and after it. Those could stop at 0.05 eV/Å, so either may be a shelf and no true minimum.", "top_above_the_reactants_eV": {"rev-vdW-DF2": 0.44, "r²SCAN+rVV10": 0.44, "optB88-vdW": 0.45, "RPBE": 0.45, "range": "0.01 eV, 2% of their mean size (0.01 eV without RPBE)"}, "reaction_energy_eV": {"rev-vdW-DF2": 0.51, "r²SCAN+rVV10": 0.56, "optB88-vdW": 0.49, "RPBE": 0.41, "range": "0.15 eV, 30% of their mean size (0.07 eV without RPBE)", "signs": "agree"}, "rates": {"about": "By transition-state theory, at kT/h over the highest in free energy of the top and the two sides, with no tunnelling, diffusion or count of equivalent paths. Where two fragments meet, a constant is per site, and is to be multiplied by both coverages. The adsorbate's atoms vibrate harmonically on a rigid slab, with imaginary modes and those under 50 cm⁻¹ raised to that, which understates the entropy of what is loosely bound.", "°C": [200, 300, 400], "forward": {"rev-vdW-DF2_zero_point_change_to_the_top_eV": -0.01, "rev-vdW-DF2_prefactor_over_the_top_at_300_°C_per_s": "1.6e+12", "log10_rate_constant_per_s": {"rev-vdW-DF2": [7.6, 8.4, 9.0], "r²SCAN+rVV10": [7.6, 8.4, 9.0], "optB88-vdW": [7.5, 8.4, 8.9], "RPBE": [7.6, 8.4, 8.9], "range": [0.1, 0.0, 0.1], "range_without_RPBE": [0.1, 0.0, 0.1]}}, "backward": {"rev-vdW-DF2_zero_point_change_to_the_top_eV": 0.0, "rev-vdW-DF2_prefactor_over_the_top_at_300_°C_per_s": "3.5e+11", "log10_rate_constant_per_s": {"rev-vdW-DF2": [12.3, 12.1, 12.0], "r²SCAN+rVV10": [12.8, 12.6, 12.4], "optB88-vdW": [12.0, 11.9, 11.9], "RPBE": [11.1, 11.2, 11.2], "range": [1.7, 1.4, 1.2], "range_without_RPBE": [0.8, 0.7, 0.5]}}}, "in_rev-vdW-DF2": {"apart": {"Al(CH3)Cl*": "Al to 4 Al and 1 Ti; Cl to 1 Al", "AlCl*": "Al to 4 Al and 1 Ti", "CH3*": "C to 1 Al"}, "along_the_path": {"before": {"eV_against_the_top_on_the_structures_mesh": -0.43, "parting_Al1–C2_Å": 1.97, "bonded": "Al to 4 Al and 1 Ti; Cl to 1 Al"}, "top": {"eV_against_the_top_on_the_structures_mesh": 0.0, "parting_Al1–C2_Å": 2.56, "bonded": "Al to 4 Al and 1 Ti; C to 1 Al"}, "after": {"eV_against_the_top_on_the_structures_mesh": -0.04, "parting_Al1–C2_Å": 3.16, "bonded": "Al to 4 Al and 1 Ti; C to 1 Al"}}, "at_the_top": {"bonds_to_the_slab_Å": {"Al1–Ti(s)": [2.56], "Al1–Al(s)": [2.72, 2.84, 2.96, 3.04], "C2–Al(s)": [2.08]}, "own_bonds_Å": {"C2–H3": 1.11, "C2–H4": 1.1, "C2–H5": 1.1, "Al1–Cl6": 2.14}, "bader_charge_e": -0.86, "bader_charges_e": {"Al1": 0.72, "C2": -0.81, "H3": 0.03, "H4": 0.01, "H5": 0.01, "Cl6": -0.81}, "work_function_eV": {"clean": 4.3, "with_it": 4.5}, "d_band_centre_of_the_bonded_atoms_when_clean_eV": 1.23, "largest_move_of_a_slab_atom_Å": 0.26, "wavenumbers_cm-1": "75i 34 76 94 138 143 173 212 403 503 540 626 1180 1383 1396 2900 2961 2989", "structure_Å": "Al1 0.00 0.00 1.27; C2 -1.31 -1.94 2.31; H3 -1.81 -2.92 2.49; H4 -0.37 -1.99 2.88; H5 -1.97 -1.19 2.77; Cl6 0.58 0.70 3.21; Ti(s) 0.08 0.14 -1.28; Al(s) -1.36 -2.12 0.23; Al(s) 1.46 2.32 -0.04; Al(s) 1.47 -2.03 -0.07; Al(s) -1.32 2.31 -0.03"}}, "notes": ["In rev-vdW-DF2, r²SCAN+rVV10, optB88-vdW the top lies below the reactants or the products, so the barrier is only the rise to the higher of those."], "run_times": ["a search for a fragment's poses with the learned potential PET-MAD (90 atoms): 737 s on 16 vCPUs (Intel Xeon).", "a search for a step's saddles with the learned potential PET-MAD (90 atoms): 1,314 s on 16 vCPUs (AMD EPYC).", "rev-vdW-DF2 search for a saddle and its ends in our DFT code, with the learned potential PET-MAD choosing the steps, 2 runs (90 atoms): 657 to 710 s each on 16 vCPUs (Intel Xeon).", "rev-vdW-DF2 relaxation of a slab in our DFT code (84 atoms): 22 s on 16 vCPUs (AMD EPYC).", "rev-vdW-DF2 single point on a slab in our DFT code, with a search for lower electronic states, 3 runs (84 to 90 atoms): 16 to 319 s each on 16 vCPUs (AMD EPYC, Intel Xeon).", "r²SCAN+rVV10 single point on a slab in our DFT code, with a search for lower electronic states, 2 runs (84 to 90 atoms): 87 to 144 s each on 16 vCPUs (AMD EPYC).", "optB88-vdW single point on a slab in our DFT code, with a search for lower electronic states, 2 runs (84 to 90 atoms): 23 to 63 s each on 16 vCPUs (AMD EPYC, Intel Xeon).", "RPBE single point on a slab in our DFT code, with a search for lower electronic states, 2 runs (84 to 90 atoms): 21 to 35 s each on 16 vCPUs (AMD EPYC).", "searches for saddles and their ends with a learned potential, and not DFT (90 atoms): 33 s on one shared H100.", "rev-vdW-DF2 force constants of an adsorbate by finite differences in our DFT code (90 atoms): 366 s on 16 vCPUs (AMD EPYC)."]}